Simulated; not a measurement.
{"formula": "K3Cr(OH)6", "space_group": "R-3c", "property": "relaxed structure and formation energy", "method": {"name": "r²SCAN+U (U = 1 eV on Cr)", "program": "dft", "known_error": "On oxides and halides with a U in our tests, it missed measured formation enthalpies by 0.03 eV per atom and volumes by 1% on average. Its competing phases and elements may have used one too. Put on one zero, their energies agreed within 0.13 meV per atom in nine of ten, but about one magnetic run in fifty ended in another state."}, "notes": ["A learned potential took the relaxation's first steps, and DFT finished it. No distortion of lower symmetry was looked for, except any that an order of spins or orbitals brings, so the crystal may be unstable against one.", "The hull is built from a list of measured and predicted phases of these elements, in the same method. Most of those were relaxed by a learned potential and then loosely by DFT, which in a few left the potential's cell as it was.", "The energies of the metals with a U, and of O₂, F₂ and Cl₂, each have a shift that is fitted to measured formation enthalpies.", "The formation energy leaves out zero-point energy, which matters with so much hydrogen.", "The formation energy is relative to bcc K, Cr's fitted energy, O₂'s fitted energy and H₂ molecules.", "Our list of phases has no other structure of this formula, so none was compared.", "In our tests on oxides, the gap in r²SCAN with a U missed measured ones by 0.5 eV on average, and was about as often too wide as too narrow.", "r²SCAN+U can choose the wrong magnetic order, or give one to a crystal that really has none."], "structure": {"cell": {"a": 10.644, "c": 11.082}, "sites": [["K", "18e", 0.3777, 0, 0.25], ["Cr", "6b", 0, 0, 0], ["O", "36f", 0.0127, 0.1595, 0.3934], ["H", "36f", 0.0605, 0.1547, 0.3214]], "relaxed_in": "r²SCAN+U (U = 1 eV on Cr)", "before_relaxation": {"source": "a calculated one from the Materials Project", "space_group": "R-3c", "cell": {"a": 10.9, "c": 11.302}, "sites": [["K", "18e", 0.3809, 0, 0.25], ["Cr", "6b", 0, 0, 0], ["O", "36f", 0.0092, 0.1571, 0.3937], ["H", "36f", 0.0574, 0.1526, 0.3227]]}}, "values": {"formation_energy_eV_per_atom": -1.555, "energy_above_hull_meV_per_atom": 0, "band_gap_eV": 3.34, "gap_is_direct": false, "least_direct_gap_eV": 3.42, "density_g_per_cm3": 2.49, "volume_Å3_per_atom": 11.33, "magnetic_order": "antiferromagnetic", "kind_of_order_is_decided_in_this_method": true, "net_moment_μB_per_formula_unit": 0.0, "dimensions_of_bonding": 3, "is_polar": false, "nearest_neighbours_Å": {"O–H": 0.96, "Cr–O": 2.02, "K–O": 2.71}, "neighbours": {"K": "8 O at 2.71 to 2.99 Å", "Cr": "6 O at 2.02 Å [CrO₆ octahedron]", "O": "1 H at 0.96 Å, 1 Cr at 2.02 Å and 4 K at 2.71 to 2.99 Å", "H": "1 O at 0.96 Å, facing 1 O at 2.49 Å (O–H···O 129°)"}, "shortest_distances_of_other_pairs_Å": {"K–Cr": 3.46, "K–K": 3.78}, "lowest_mixture_of_other_formulas": [{"formula": "KOH·H2O", "space_group": "P2_1/c", "share_of_atoms": 0.625, "formation_energy_eV_per_atom": -1.351, "structure_is_from": "the Materials Project"}, {"formula": "KCr3O5", "space_group": "C2/m", "share_of_atoms": 0.188, "formation_energy_eV_per_atom": -2.288, "structure_is_by_analogy": true}, {"formula": "KOH", "space_group": "P2_1/c", "share_of_atoms": 0.188, "formation_energy_eV_per_atom": -1.49, "structure_is_from": "the Materials Project"}], "energy_above_that_mixture_meV_per_atom": -2}, "notes_on_the_results": {"notes": ["The relaxed crystal is itself among the listed phases, one from the Materials Project, and the Materials Project or the COD lists a sample in its space group.", "Occupations of the d shells' natural orbitals, out of 1 for each spin, with U = 1 eV on Cr: Cr, majority 0.98 × 3, 0.30 × 2 and minority 0.23 × 2, 0.08 × 2, 0.06.", "The band gap is indirect, from the zone-boundary point k = (0, 1, 0.5) to Γ. The least direct gap lies at Γ. Here k is in the reciprocal axes of the conventional cell."]}, "run_times": {"relaxation_and_ground_state": ["The learned potential PET-OMat, first guess at the structure, which DFT may not use (32 atoms): 11 s on 4 vCPUs (AMD EPYC).", "r²SCAN+U single point, 2 runs (32 atoms, 32 k-points, spin-polarised): 15 s (light settings) and 19 s on 4 vCPUs (AMD EPYC).", "r²SCAN+U single point, 7 runs (spin-polarised): from 7 s (32 atoms, 32 k-points, light settings) to 20 s (64 atoms, 16 k-points, light settings) on 16 vCPUs (AMD EPYC), summing to 1.7 min.", "r²SCAN+U relaxation (32 atoms, 32 k-points, spin-polarised, 7 steps): 19 s on 16 vCPUs (AMD EPYC).", "r²SCAN+U single point (32 atoms, 32 k-points, light settings): 9 s on 4 vCPUs (AMD EPYC).", "r²SCAN+U single point with band energies, 2 runs (32 atoms, 128 k-points, spin-polarised): 26 s (bands at 52 k-points) and 28 s (bands at 21 k-points) on 16 vCPUs (AMD EPYC).", "Together these used 51 vCPU-minutes."]}}